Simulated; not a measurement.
{"formula": "C16H8F6O6S2", "space_group": "P-1", "property": "band gap", "method": {"name": "HSE06, without phonons or spin–orbit coupling, but for the values that name the coupling", "program": "dft", "known_error": ""}, "notes": ["Coordinates of k are in the reciprocal axes of the conventional cell."], "values": {"band_gap_eV": 2.53, "gap_type": "direct", "valence_top_at": "zone-boundary point k = (0.5, 0, 0.5)", "conduction_bottom_at": "zone-boundary point k = (0.5, 0, 0.5)", "least_direct_gap_eV": 2.53, "band_gap_with_spin_orbit_eV": 2.53}, "structure": {"cell": {"a": 5.689, "b": 8.522, "c": 9.671, "alpha": 68.67, "beta": 73.46, "gamma": 76.16}, "sites": [["C", "2i", 0.0215, 0.2138, 0.1802], ["C", "2i", 0.0544, 0.229, 0.0254], ["C", "2i", 0.1589, 0.2924, 0.2227], ["C", "2i", 0.2247, 0.3238, 0.9195], ["C", "2i", 0.2986, 0.7816, 0.3633], ["C", "2i", 0.3332, 0.3948, 0.1127], ["C", "2i", 0.3686, 0.4135, 0.9544], ["C", "2i", 0.4672, 0.4812, 0.1545], ["H", "2i", 0.0563, 0.8327, 0.0076], ["H", "2i", 0.1154, 0.8611, 0.7364], ["H", "2i", 0.1362, 0.2799, 0.341], ["H", "2i", 0.4424, 0.4633, 0.2742], ["O", "2i", 0.2518, 0.347, 0.763], ["O", "2i", 0.2861, 0.2396, 0.5589], ["O", "2i", 0.3501, 0.0327, 0.8109], ["S", "2i", 0.369, 0.1942, 0.6961], ["F", "2i", 0.1792, 0.8914, 0.4377], ["F", "2i", 0.2088, 0.8149, 0.2411], ["F", "2i", 0.2705, 0.6244, 0.4546]], "relaxed_in": "r²SCAN+rVV10", "starting_structure": "a measured one from the Crystallography Open Database"}, "ground_state": {"method": "r²SCAN+rVV10", "program": "dft", "energy_above_hull_meV_per_atom": 304, "band_gap_eV": 1.96, "magnetic_order": "none"}, "notes_on_the_results": {"notes": ["The valence bands are as high at the zone-boundary point k = (0.5, 0.5, 0.5), to within 0.01 eV.", "Spin–orbit coupling doesn't change the gap in r²SCAN on this structure, and so is taken not to change HSE06's."]}, "run_times": {"this_property": ["HSE06 single point with band energies (38 atoms, 24 k-points, bands at 4 k-points): 25 s on 16 vCPUs (AMD EPYC).", "r²SCAN single point, 2 runs (38 atoms): 7 s (24 k-points) and 12 s (112 k-points) on 16 vCPUs (AMD EPYC).", "r²SCAN single point with band energies, 2 runs (38 atoms, 24 k-points): 14 s (bands at 69 k-points) and 18 s (bands at 115 k-points) on 16 vCPUs (AMD EPYC).", "r²SCAN+SOC single point with band energies (38 atoms, 24 k-points, with a search for the band edges over many further k-points): 28 s on 16 vCPUs (AMD EPYC).", "Together these used 28 vCPU-minutes.", "Of these, the runs added for a study of the band edges with spin–orbit coupling (methods run: r²SCAN, r²SCAN+SOC) used 21 vCPU-minutes.", "A calculation may also rest on runs that weren't added for it."]}}